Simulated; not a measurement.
{"material": "amorphous Tm₀.₈Ta₀.₂O₁.₇ on monolayer MoS₂", "family": "amorphous insulators on monolayer channels", "design": {"channel": "MoS2", "host": "Tm", "guest": "Ta", "share": 0.2, "nitrogen": 0}, "what": "one periodic stack of amorphous Tm₀.₈Ta₀.₂O₁.₇ and monolayer MoS₂, with two interfaces", "formula": "Mo12Ta8Tm32H8O72S24", "method": "A stack is periodic, with one perfect trigonal prismatic sheet of 12 formula units between the two faces of a film of the insulator. The film was melted and quenched alone by the learned potential PET-MAD, with every mass set to 25 u, and four hydrogens on each face, which extra anions balance (two H₂O in an oxide). Restraints kept it within 21 Å, the anions apart, and each hydrogen on an anion near its face. That potential, with D3's dispersion, laid the sheet on the film and set the stack's height. Then r²SCAN+rVV10 relaxed its atoms for up to about eight steps at Γ, and r²SCAN at one other k-point lined up the sheet and the film's middle by the potentials at their atoms. The insulator's edges are medians over 6 cells of the glass alone, which PET-MAD quenched and r²SCAN relaxed. They are from PBE0 with 1/ε∞ of exact exchange, in one snapshot of PET-MAD's zero-point and 300 K vibrations. The sheet is cut from the 2H crystal, as r²SCAN+rVV10 relaxes that. Its edges are the free sheet's in HSE06, each moved as spin–orbit coupling moves r²SCAN's. The code is our DFT code, but for the crystal, the spin–orbit shifts and the glass's ε∞, which are VASP's.", "check_against_measurements": {"summary": "This method failed its check, against 20 barriers for holes by photoemission on MoS₂ and WS₂ of one or more layers. A change of insulator was 1.31 eV off (root mean square), where 0.5 was allowed and predicting no change gives 1.28. The values were 1.0 eV off, and the worst, one each of TiO₂ and ZnO, 2.5 eV. Three changes of channel on silica were 0.95 eV off, against 0.57. Six conduction edges by internal photoemission were from 0.4 eV too low to 1.4 eV too high. These figures are from before hydrogen was tethered to the anions in the melt. The channel's gap, which the barrier for electrons subtracts, is unchecked, as are the density, the permittivity and the bonds.", "properties": {}}, "known_limit": "Where our DFT code holds a lanthanide's 4f shell in the core, it uses pslibrary's PAW files with an added f projector. That projector was set by agreement with VASP, so a repeat in VASP isn't wholly independent.", "caveats": ["The barriers rest on the dipoles of the film's faces, which the potential and the assumed amount of hydrogen set, and the standard errors leave that out. The potential feels no long-range field, and nothing keeps a film unpolarised. So a stack's barriers are for the film's middle, between faces whose own can differ by 2 eV. An insulator that is grown on a sheet may meet it quite differently, and its screening of the sheet's gap isn't included.", "A stack has a gap if r²SCAN gives it over 0.3 eV at its one k-point. The others are averaged in, and the mean is unsound if they are the majority.", "The learned potential treated Tm as Lu. DFT has Tm with its 4f shell in the core, so the edges leave out any 4f levels.", "By our own rule, a cell is partly crystallised if its cations' strongest Bragg peak is over half a perfect crystal's. Glassy ones have 0.15 to 0.4 of it, and some lie between.", "The hybrid's gaps of these glasses can miss those of real films by about 2 eV either way. Silica's is 9.9 eV against a measured 8.9 (Afanas'ev and Stesmans, 2000).", "The quick quench leaves defects in some films, such as molecules of water, or silicon with under four anions."], "this_stack": {"electron_barrier_ev": 3.23, "hole_barrier_ev": 0.529, "r2scan_gap_at_one_k_point_ev": 1.62}, "mean_of_all_stacks": {"electron_barrier_ev": 3.018, "hole_barrier_ev": 0.741, "percent_with_a_gap": 100.0}, "partly_crystallised": false, "strongest_bragg_peak_of_the_cations": 0.318, "closest_pair_across_without_hydrogen": {"atoms": "S–O", "angstrom": 2.79}, "hydrogens_on_no_anion": 0, "oxygens_with_two_or_more_hydrogens": 0, "quench_ps": 14.7, "structure_from_learned_potential": {"lattice_angstrom": [[11.0, 0.0, 0.0], [-5.5, 9.526, 0.0], [0.0, 0.0, 23.311]], "sites_fractional": [["Mo", 0.1802, 0.6898, 0.0685], ["S", 0.8508, 0.3586, 0.0038], ["S", 0.8462, 0.3572, 0.1359], ["Mo", 0.3467, 0.0225, 0.0684], ["S", 0.0132, 0.6896, 0.0015], ["S", 0.0129, 0.6921, 0.1337], ["Mo", 0.1792, 0.1894, 0.0702], ["S", 0.8456, 0.8566, 0.0019], ["S", 0.8465, 0.8565, 0.135], ["Mo", 0.3467, 0.5261, 0.0703], ["S", 0.0147, 0.1913, 0.0029], ["S", 0.0122, 0.1891, 0.1366], ["Mo", 0.5136, 0.8566, 0.0678], ["S", 0.1801, 0.5223, 0.0027], ["S", 0.1799, 0.5246, 0.1369], ["Mo", 0.5147, 0.3573, 0.0696], ["S", 0.1818, 0.0257, 0.0022], ["S", 0.1804, 0.0222, 0.1356], ["Mo", 0.6786, 0.6891, 0.0685], ["S", 0.3463, 0.3593, 0.0058], ["S", 0.3476, 0.358, 0.1366], ["Mo", 0.8473, 0.0238, 0.0687], ["S", 0.5116, 0.6887, 0.0019], ["S", 0.5146, 0.6932, 0.1356], ["Mo", 0.6813, 0.1902, 0.0685], ["S", 0.3465, 0.8563, 0.0014], ["S", 0.3475, 0.8568, 0.1349], ["Mo", 0.8462, 0.5235, 0.0687], ["S", 0.5137, 0.1908, 0.0021], ["S", 0.5136, 0.1888, 0.1353], ["Mo", 0.0136, 0.8576, 0.068], ["S", 0.6789, 0.5218, 0.0018], ["S", 0.6806, 0.5248, 0.1357], ["Mo", 0.0147, 0.3573, 0.0702], ["S", 0.6821, 0.0243, 0.0013], ["S", 0.6799, 0.0229, 0.1348], ["O", 0.025, 0.2324, 0.5692], ["O", 0.8217, 0.668, 0.8398], ["Tm", 0.6631, 0.8133, 0.5582], ["Tm", 0.3452, 0.5223, 0.7904], ["Tm", 0.8142, 0.561, 0.4886], ["O", 0.308, 0.4166, 0.5445], ["O", 0.6458, 0.3981, 0.6831], ["Tm", 0.7622, 0.1114, 0.8524], ["Tm", 0.3187, 0.0962, 0.4866], ["O", 0.7867, 0.0191, 0.692], ["Tm", 0.6072, 0.8225, 0.7302], ["O", 0.7841, 0.7653, 0.7419], ["O", 0.2952, 0.2941, 0.7708], ["Tm", 0.1519, 0.6128, 0.7149], ["Tm", 0.5197, 0.2122, 0.8625], ["Tm", 0.3907, 0.8052, 0.4678], ["O", 0.5852, 0.7889, 0.6455], ["O", 0.3038, 0.6226, 0.2887], ["O", 0.7698, 0.1966, 0.7744], ["O", 0.0324, 0.1523, 0.3128], ["Tm", 0.0285, 0.1394, 0.4749], ["O", 0.0979, 0.8938, 0.3131], ["O", 0.8381, 0.6775, 0.3977], ["Ta", 0.4915, 0.7084, 0.3247], ["Tm", 0.7535, 0.3561, 0.3476], ["Tm", 0.1875, 0.1282, 0.8325], ["Tm", 0.5181, 0.4411, 0.3109], ["O", 0.2474, 0.9789, 0.4032], ["O", 0.0269, 0.6171, 0.2582], ["O", 0.9808, 0.309, 0.4736], ["Tm", 0.8465, 0.5077, 0.6301], ["O", 0.418, 0.774, 0.5655], ["O", 0.8406, 0.2725, 0.6538], ["Ta", 0.5085, 0.4179, 0.5529], ["O", 0.7426, 0.9072, 0.8262], ["O", 0.3907, 0.9684, 0.2806], ["O", 0.9601, 0.5393, 0.5504], ["O", 0.5083, 0.9538, 0.7506], ["O", 0.6789, 0.8688, 0.3388], ["O", 0.4082, 0.1513, 0.7071], ["O", 0.9001, 0.722, 0.6334], ["O", 0.5473, 0.6316, 0.268], ["Ta", 0.0359, 0.8085, 0.4026], ["Tm", 0.4643, 0.0477, 0.3683], ["Ta", 0.8593, 0.1221, 0.6155], ["Tm", 0.7549, 0.54, 0.7606], ["O", 0.0091, 0.9547, 0.8795], ["O", 0.2151, 0.7876, 0.7779], ["O", 0.3612, 0.2691, 0.8867], ["O", 0.8179, 0.0409, 0.4369], ["Tm", 0.1951, 0.1969, 0.6061], ["O", 0.9424, 0.342, 0.3338], ["O", 0.1712, 0.5266, 0.6337], ["O", 0.3263, 0.0403, 0.8193], ["Tm", 0.9269, 0.9158, 0.6782], ["O", 0.8774, 0.9536, 0.5942], ["O", 0.3779, 0.3794, 0.6539], ["Tm", 0.151, 0.3786, 0.297], ["Tm", 0.8357, 0.0894, 0.3471], ["Tm", 0.3927, 0.5886, 0.6318], ["O", 0.1249, 0.0572, 0.5288], ["O", 0.4979, 0.049, 0.464], ["O", 0.8108, 0.4015, 0.4346], ["O", 0.5667, 0.5966, 0.5832], ["O", 0.0401, 0.7622, 0.4786], ["O", 0.2009, 0.4275, 0.3808], ["Tm", 0.9653, 0.2556, 0.7348], ["Ta", 0.3956, 0.8828, 0.815], ["Tm", 0.0152, 0.8473, 0.5615], ["O", 0.9915, 0.9614, 0.4083], ["O", 0.6862, 0.4313, 0.561], ["O", 0.537, 0.4497, 0.475], ["Ta", 0.3781, 0.9005, 0.603], ["O", 0.5201, 0.2646, 0.3537], ["O", 0.5907, 0.3255, 0.7866], ["O", 0.0018, 0.1934, 0.8297], ["O", 0.3793, 0.6473, 0.72], ["O", 0.5623, 0.7739, 0.4724], ["O", 0.8067, 0.7623, 0.5087], ["O", 0.1309, 0.4446, 0.7706], ["O", 0.5007, 0.5837, 0.3779], ["Ta", 0.4564, 0.3436, 0.7205], ["O", 0.3928, 0.2202, 0.564], ["O", 0.3066, 0.3112, 0.2952], ["O", 0.2569, 0.8186, 0.6645], ["O", 0.5334, 0.0572, 0.6292], ["O", 0.5357, 0.0224, 0.867], ["Tm", 0.6291, 0.1832, 0.7059], ["Tm", 0.0507, 0.4739, 0.412], ["O", 0.0433, 0.9599, 0.7683], ["Tm", 0.1026, 0.4593, 0.5481], ["O", 0.273, 0.915, 0.5432], ["O", 0.2305, 0.5842, 0.4747], ["Tm", 0.2267, 0.9585, 0.7232], ["O", 0.9308, 0.5448, 0.7188], ["O", 0.0936, 0.6766, 0.376], ["Tm", 0.3436, 0.4633, 0.4492], ["O", 0.4087, 0.7251, 0.8332], ["O", 0.24, 0.2287, 0.4357], ["O", 0.7165, 0.4681, 0.2804], ["O", 0.7385, 0.2833, 0.8883], ["O", 0.7337, 0.0673, 0.5526], ["O", 0.6849, 0.1447, 0.3716], ["O", 0.4074, 0.8177, 0.372], ["O", 0.5381, 0.5302, 0.7551], ["Tm", 0.7438, 0.8086, 0.4244], ["Tm", 0.2144, 0.7547, 0.2999], ["Tm", 0.193, 0.1276, 0.3492], ["O", 0.0395, 0.1676, 0.6723], ["Tm", 0.7356, 0.1722, 0.4687], ["O", 0.1362, 0.9889, 0.6453], ["Ta", 0.8705, 0.8439, 0.8154], ["H", 0.8011, 0.5423, 0.2631], ["H", 0.0152, 0.5849, 0.2194], ["H", 0.0235, 0.859, 0.2852], ["H", 0.3997, 0.0227, 0.2471], ["H", 0.8091, 0.3782, 0.8962], ["H", 0.9892, 0.925, 0.919], ["H", 0.358, 0.3073, 0.9238], ["H", 0.0538, 0.2957, 0.832]]}, "structure_after_r2scan": {"lattice_angstrom": [[11.0, 0.0, 0.0], [-5.5, 9.526, 0.0], [0.0, 0.0, 23.311]], "sites_fractional": [["Mo", 0.1964, 0.7518, 0.0759], ["S", 0.8657, 0.4204, 0.0102], ["S", 0.8635, 0.4184, 0.1435], ["Mo", 0.364, 0.0856, 0.0756], ["S", 0.0295, 0.7514, 0.0089], ["S", 0.0318, 0.754, 0.1436], ["Mo", 0.1979, 0.2522, 0.0771], ["S", 0.8626, 0.9191, 0.0099], ["S", 0.8639, 0.9181, 0.1439], ["Mo", 0.3646, 0.5866, 0.0764], ["S", 0.031, 0.2524, 0.0103], ["S", 0.0319, 0.253, 0.1447], ["Mo", 0.5312, 0.9187, 0.0757], ["S", 0.1969, 0.5849, 0.0093], ["S", 0.1988, 0.5875, 0.1436], ["Mo", 0.5317, 0.419, 0.077], ["S", 0.1968, 0.0861, 0.0095], ["S", 0.1979, 0.0846, 0.1437], ["Mo", 0.6964, 0.7517, 0.0767], ["S", 0.3645, 0.4192, 0.0103], ["S", 0.3648, 0.42, 0.144], ["Mo", 0.8642, 0.0859, 0.0773], ["S", 0.5309, 0.7519, 0.009], ["S", 0.5303, 0.7531, 0.1437], ["Mo", 0.6982, 0.252, 0.0765], ["S", 0.3637, 0.9184, 0.0086], ["S", 0.3638, 0.9184, 0.1419], ["Mo", 0.8646, 0.5866, 0.077], ["S", 0.5333, 0.2527, 0.0093], ["S", 0.5303, 0.2508, 0.1435], ["Mo", 0.0305, 0.9188, 0.0761], ["S", 0.6976, 0.5855, 0.0098], ["S", 0.6977, 0.5862, 0.144], ["Mo", 0.0318, 0.4198, 0.0771], ["S", 0.6992, 0.0862, 0.0093], ["S", 0.6963, 0.0845, 0.1438], ["O", 0.0141, 0.2006, 0.5646], ["O", 0.8348, 0.6582, 0.8343], ["Tm", 0.646, 0.7839, 0.5537], ["Tm", 0.3507, 0.5121, 0.7905], ["Tm", 0.8057, 0.5371, 0.4848], ["O", 0.2972, 0.3997, 0.5457], ["O", 0.6476, 0.3837, 0.6804], ["Tm", 0.7936, 0.1212, 0.8444], ["Tm", 0.3102, 0.0633, 0.4883], ["O", 0.7587, 0.9842, 0.6803], ["Tm", 0.591, 0.7999, 0.7224], ["O", 0.7833, 0.772, 0.7447], ["O", 0.3115, 0.2924, 0.7742], ["Tm", 0.1588, 0.6142, 0.7197], ["Tm", 0.5379, 0.2156, 0.8598], ["Tm", 0.3692, 0.7735, 0.4682], ["O", 0.5234, 0.7888, 0.6365], ["O", 0.2834, 0.5881, 0.2866], ["O", 0.7931, 0.1927, 0.7636], ["O", 0.0172, 0.1192, 0.3072], ["Tm", 0.0176, 0.1096, 0.473], ["O", 0.0883, 0.8687, 0.3113], ["O", 0.8294, 0.6528, 0.3972], ["Ta", 0.4733, 0.678, 0.3223], ["Tm", 0.7418, 0.3337, 0.3433], ["Tm", 0.1965, 0.1259, 0.8351], ["Tm", 0.4999, 0.4115, 0.3049], ["O", 0.2378, 0.9522, 0.4013], ["O", 0.0318, 0.6162, 0.2441], ["O", 0.9683, 0.2822, 0.4721], ["Tm", 0.8488, 0.4826, 0.6269], ["O", 0.3672, 0.7027, 0.5571], ["O", 0.825, 0.2514, 0.6401], ["Ta", 0.5051, 0.4058, 0.5544], ["O", 0.7678, 0.91, 0.8392], ["O", 0.377, 0.9421, 0.2771], ["O", 0.9571, 0.5244, 0.5462], ["O", 0.5126, 0.9453, 0.7468], ["O", 0.6627, 0.8365, 0.3358], ["O", 0.4196, 0.1451, 0.71], ["O", 0.8988, 0.6983, 0.6437], ["O", 0.5284, 0.6045, 0.2631], ["Ta", 0.0295, 0.7856, 0.4021], ["Tm", 0.454, 0.022, 0.3653], ["Ta", 0.8437, 0.0922, 0.6098], ["Tm", 0.7651, 0.5451, 0.7515], ["O", 0.0295, 0.9414, 0.8821], ["O", 0.2234, 0.7881, 0.779], ["O", 0.3728, 0.2572, 0.8932], ["O", 0.8082, 0.0153, 0.4306], ["Tm", 0.1871, 0.1771, 0.6036], ["O", 0.9307, 0.3198, 0.3252], ["O", 0.1324, 0.4758, 0.6407], ["O", 0.3435, 0.0396, 0.8209], ["Tm", 0.9281, 0.913, 0.6812], ["O", 0.8634, 0.9198, 0.5937], ["O", 0.367, 0.3532, 0.6538], ["Tm", 0.136, 0.3452, 0.2915], ["Tm", 0.8195, 0.0583, 0.3402], ["Tm", 0.3633, 0.5552, 0.6277], ["O", 0.1149, 0.026, 0.5293], ["O", 0.4891, 0.0239, 0.4587], ["O", 0.8002, 0.3739, 0.4307], ["O", 0.5573, 0.5797, 0.5924], ["O", 0.0345, 0.7468, 0.4787], ["O", 0.181, 0.3796, 0.3768], ["Tm", 0.9815, 0.3018, 0.7133], ["Ta", 0.41, 0.8872, 0.8143], ["Tm", 0.9949, 0.8193, 0.5638], ["O", 0.9819, 0.9366, 0.4058], ["O", 0.6827, 0.4193, 0.5607], ["O", 0.5342, 0.4468, 0.4771], ["Ta", 0.3897, 0.863, 0.6052], ["O", 0.5096, 0.2396, 0.3475], ["O", 0.603, 0.3413, 0.7877], ["O", 0.0307, 0.1965, 0.8424], ["O", 0.3673, 0.6237, 0.7167], ["O", 0.5512, 0.7528, 0.4693], ["O", 0.7932, 0.7359, 0.508], ["O", 0.1371, 0.4388, 0.7743], ["O", 0.4816, 0.5501, 0.3736], ["Ta", 0.4643, 0.3375, 0.7189], ["O", 0.3874, 0.2083, 0.5597], ["O", 0.2912, 0.2765, 0.2885], ["O", 0.2549, 0.8023, 0.6635], ["O", 0.5269, 0.0406, 0.6252], ["O", 0.56, 0.0263, 0.8622], ["Tm", 0.63, 0.1636, 0.6993], ["Tm", 0.0377, 0.4408, 0.4069], ["O", 0.0532, 0.9538, 0.7698], ["Tm", 0.0934, 0.4337, 0.5441], ["O", 0.2924, 0.8914, 0.5436], ["O", 0.2151, 0.5481, 0.4663], ["Tm", 0.2354, 0.9535, 0.7203], ["O", 0.9299, 0.4991, 0.7177], ["O", 0.0783, 0.6473, 0.3743], ["Tm", 0.3301, 0.4316, 0.4461], ["O", 0.4224, 0.7256, 0.8281], ["O", 0.2316, 0.199, 0.4365], ["O", 0.7039, 0.4455, 0.2732], ["O", 0.7585, 0.2832, 0.8872], ["O", 0.7185, 0.0288, 0.5463], ["O", 0.6763, 0.1227, 0.3671], ["O", 0.3918, 0.7882, 0.3666], ["O", 0.5447, 0.5338, 0.7448], ["Tm", 0.7333, 0.783, 0.4213], ["Tm", 0.2029, 0.7294, 0.2989], ["Tm", 0.1785, 0.0996, 0.348], ["O", 0.0203, 0.1506, 0.6697], ["Tm", 0.7242, 0.1432, 0.4634], ["O", 0.1321, 0.9773, 0.6462], ["Ta", 0.8829, 0.8397, 0.8178], ["H", 0.7758, 0.5328, 0.2571], ["H", 0.9656, 0.5212, 0.2343], ["H", 0.0123, 0.8356, 0.284], ["H", 0.3709, 0.9992, 0.2474], ["H", 0.8276, 0.3816, 0.8862], ["H", 0.9936, 0.9372, 0.9205], ["H", 0.375, 0.3112, 0.9261], ["H", 0.0716, 0.2907, 0.8254]]}, "definitions": "The barrier for holes is the channel's valence edge less the insulator's, and that for electrons is the insulator's conduction edge less the channel's. By our own rule, the glass's valence edge passes over one filled level for every 20 anions, which in oxides usually puts it 0.2 to 0.7 eV under the highest, and with nitrogen can put it further. Its conduction edge passes over up to as many empty levels that are spread over fewer than ten atoms.", "run_times": ["r²SCAN and HSE06 on the channel in our DFT code, 2 runs (3 to 12 atoms): 8 to 30 s each on 16 vCPUs (AMD EPYC, Intel Xeon).", "melt, quench and vibrations of the glass with PET-MAD, 6 runs (97 atoms): 732 to 1,465 s each on 4 vCPUs (AMD EPYC, Intel Xeon).", "r²SCAN relaxation of the glass in our DFT code, 6 runs (97 atoms): 130 to 481 s each on 16 vCPUs (AMD EPYC, Intel Xeon).", "levels of the glass in our DFT code, once with HSE06 and twice with dielectric-dependent PBE0, 6 runs (97 atoms): 181 to 296 s each on 16 vCPUs (AMD EPYC).", "melt and quench of the film with PET-MAD, 16 runs (120 atoms): 711 to 1,988 s each on 4 vCPUs (AMD EPYC, Intel Xeon).", "relaxation of the sheet on the film with PET-MAD and D3, 16 runs (156 atoms): 234 to 1,237 s each on 4 vCPUs (AMD EPYC, Intel Xeon).", "r²SCAN+rVV10 relaxation of the stack in our DFT code, 16 runs (156 atoms): 74 to 177 s each on 16 vCPUs (AMD EPYC, Intel Xeon)."]}